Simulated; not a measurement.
{"formula": "Sr6RhAg", "space_group": "P-31c", "property": "plasma frequency and Fermi velocity", "method": {"name": "r²SCAN", "program": "The DFT code and BoltzTraP2 26.3.1", "known_error": "In our tests on 28 metals, its plasma frequencies missed the measured ones by 13% in the median and were mostly too high, most of all in the magnets Fe and FeSn, at 1.7 and 2.6 times the measured."}, "notes": ["BoltzTraP2 interpolated the bands from 6223 irreducible k-points. The sums over the Fermi surface are at 300 K, without spin–orbit coupling. The plasma frequency is Drude's, unscreened. All electrons are taken to have one mean free path λ, which isn't calculated. Correlations that make electrons heavier are left out."], "values": {"plasma_frequency_eV": 1.65, "rms_fermi_velocity_1e5_m_per_s": 2.48, "resistivity_times_mean_free_path_1e-16_ohm_m2": 49.6, "lowest_plasma_frequency_eV": 1.51, "highest_plasma_frequency_eV": 1.91, "resistivity_times_mean_free_path_along_best_axis_1e-16_ohm_m2": 38.3, "resistivity_times_mean_free_path_along_worst_axis_1e-16_ohm_m2": 58.3}, "structure": {"cell": {"a": 7.492, "c": 14.576}, "sites": [["Sr", "12i", 0.0015, 0.3196, 0.6186], ["Rh", "2b", 0, 0, 0], ["Ag", "2c", "1/3", "2/3", 0.25]], "relaxed_in": "r²SCAN", "starting_structure": "a calculated one from the Alexandria database"}, "ground_state": {"method": "r²SCAN", "program": "dft", "energy_above_hull_meV_per_atom": 24, "magnetic_order": "none"}, "notes_on_the_results": {"notes": ["The plasma frequency is 1.51 eV in the ab plane and 1.91 along c, with a root mean square of 1.65. On their own k-mesh, these sums have 0.76 states per eV and atom at the Fermi level.", "The resistivity times λ is 58.3 × 10⁻¹⁶ Ω m² in the ab plane and 38.3 along c, with a harmonic mean of 49.6."]}, "run_times": {"this_property": ["r²SCAN single point with band energies, 20 runs (16 atoms, 75 k-points): from 9 s (bands at 24 k-points) to 2.5 min (bands at 1,037 k-points) on 16 vCPUs, summing to 26 min.", "BoltzTraP2, band interpolation and Boltzmann transport, 6 runs (16 atoms): from 2 s (12 bands, 24 irreducible k-points) to 37 s (13 bands, 2,242 irreducible k-points) on 4 vCPUs (Intel Xeon), summing to 52 s.", "BoltzTraP2, band interpolation and Boltzmann transport (16 atoms, 13 bands, 6,223 irreducible k-points): 2.8 min on 32 vCPUs (AMD EPYC).", "Together these used 8.6 vCPU-hours."]}}